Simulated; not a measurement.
{"formula": "Ga2Te5", "space_group": "C2/m", "property": "large polarons", "method": {"name": "r²SCAN+rVV10, by Fröhlich's model and Feynman's solution of it, from the band masses, the Born charges and the vibrations at Γ, with the response to a field in r²SCAN", "program": "dft", "known_error": "In our tests on six simple semiconductors and halides, the electrons' coupling lay within 20% of the value that follows from measurements in five (listed by Devreese, arXiv:cond-mat/0004497) and was half of it in CuCl (whose measured phonon we took from memory), and holes, edges of d or f bands and compounds of Pb, Bi or Po weren't tested."}, "notes": ["Spin–orbit coupling is left out. Where an edge is made of the levels of Te, other than s levels, it can change that carrier's mass severalfold, and the other values change with the mass.", "Masses are in electron masses, at the polar phonons' energy from each band edge, and α is the Fröhlich coupling. The model leaves out short-range forces, which can trap a carrier whatever its α.", "Here k is in the reciprocal vectors of the cell that is given.", "The remaining notes are on the crystal's structure and ground state.", "Without spin–orbit coupling, a narrow gap in r²SCAN+rVV10 of a compound of Sb, Te, Hg or Tl can be too wide as well as too narrow."], "caution": "Some of these results are doubtful; see the notes after them.", "structure": {"cell": {"a": 13.363, "b": 4.172, "c": 9.955, "beta": 126.14}, "sites": [["Ga", "4i", 0.3773, 0, 0.5954], ["Te", "2a", 0, 0, 0], ["Te", "4i", 0.1819, 0, 0.6084], ["Te", "4i", 0.4085, 0, 0.1226]], "relaxed_in": "r²SCAN+rVV10", "starting_structure": "a calculated one from the Alexandria database"}, "values": {"electron_frohlich_coupling": 0.943, "electron_polaron_binding_meV": 14, "electron_polaron_mass_m_e": null, "hole_frohlich_coupling": 0.758, "hole_polaron_binding_meV": 11, "hole_polaron_mass_m_e": 0.37, "mean_longitudinal_polar_phonon_meV": 14}, "ground_state": {"method": "r²SCAN+rVV10", "program": "dft", "energy_above_hull_meV_per_atom": 7, "magnetic_order": "none"}, "notes_on_the_results": {"notes": ["ε∞ is 12.25 and ε₀ is 30.4, and 1/ε∞ − 1/ε₀, as a mean over directions, is 0.0400. The longitudinal polar modes that screen most lie between 9 and 25 meV.", "Electrons, at the zone-boundary point k = (1, 0, −0.5): the conductivity mass is 0.41, and α uses ⟨√m⟩² = 0.61. Summed over the polar modes, α is 0.94, and with a mean phonon of 15 meV the length √(ħ/2mω) is 20.6 Å. The polaron is bound by 14.0 meV, and its mass is 0.52. With the band's anisotropy, the coupling adds to the polaron's mass, to first order, as α = 1.32 would in a round band. By direction and band, the masses run from about 0.20 to 7.5 or more, so one mass stands for them only roughly. The conductivity mass and the polaron's mass are unsure, since they depend on how the band is interpolated and averaged between the calculated directions. So the polaron's mass counts as no value.", "Holes, at a point near k = (0.07, 0.18, −0.02): the conductivity mass is 0.30, and α uses ⟨√m⟩² = 0.41. Summed over the polar modes, α is 0.76, and with a mean phonon of 14 meV the length √(ħ/2mω) is 25.3 Å. The polaron is bound by 11.1 meV, and its mass is 0.37. With the band's anisotropy, the coupling adds to the polaron's mass, to first order, as α = 1.14 would in a round band. By direction and band, the masses run from about 0.14 to 2.6 or more, so one mass stands for them only roughly. Another valley at a point near k = (0.15, 0, −0.55), 0.12 eV further from the gap, is left out.", "Each band within 0.12 eV of an edge is calculated out to 0.4 Å⁻¹ from it, and interpolated smoothly between the calculated directions. The conductivity mass is from the carriers' mean squared speed in those bands, by Boltzmann's weights. Their kT is set to two fifths of the phonons' energy, so that a parabolic band's current would be carried at that energy.", "For the coupling and the range of masses, a band is taken as a parabola in each direction, which understates α and the polaron's mass where it flattens further out. Where it doesn't reach the phonons' energy, the parabola is fitted where it comes nearest to that, and is rough. In the coupling, a split-off band counts by its Boltzmann factor at 300 K, or is left out if it's over 0.04 eV away and flat in some direction. A polaron's mass is the conductivity mass times the factor that Feynman's whole solution gives for the ellipsoid that best fits its band.", "With so narrow a calculated gap, ε∞ and a light band's mass can be far off, and the polarons' values with them.", "The remaining notes are on the crystal's structure and ground state.", "The crystal lies 7 meV per atom above another structure of this formula, one from the Materials Project in space group I4/m."]}, "run_times": {"this_property": ["r²SCAN+rVV10 finite-difference Γ-point phonons with their ground state (7 atoms, 108 k-points): 47 s on 16 vCPUs (AMD EPYC).", "r²SCAN DFPT permittivity and Born charges with their ground state (7 atoms, 108 k-points, 375-point k-mesh for the density and further k-points of its own for the field's response): 70 s on 16 vCPUs (AMD EPYC).", "r²SCAN+rVV10 single point with band energies, 2 runs (7 atoms, 108 k-points): 9 s (bands at 105 k-points) and 15 s (bands at 393 k-points) on 16 vCPUs (AMD EPYC).", "r²SCAN+rVV10 single point with band energies, 4 runs (7 atoms, 108 k-points): from 9 s (bands at 20 k-points) to 11 s (bands at 5 k-points) on 4 vCPUs (AMD EPYC), summing to 40 s.", "Together these used 40 vCPU-minutes."]}}